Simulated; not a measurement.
{"formula": "Sc3CrMn8", "space_group": "P1", "property": "orbital make-up of the electronic states", "method": {"name": "r²SCAN, with Löwdin's projections of the states", "program": "our DFT code", "known_error": "In our tests on 61 crystals, our DFT code and VASP agreed within 0.05 eV on a centre and 1 point on a share nine times in ten, but another choice of orbitals often changes a share by 10 to 60% of itself, and typically moves a centre by 0.1 eV, or by 0.3 for an early metal's d and 0.7 for a metal's p."}, "notes": ["Our DFT code projects the states on free atoms' orbitals, made orthogonal by Löwdin's method, and our own script averages over energy, so counts and shares are approximate.", "A shell's centre is the mean energy of the middle 80% of its filled states, over all its element's atoms, and its marks are the means around their 10% and 90% points. Its count includes its share of the bonds, so a formally empty shell has one too.", "Energies are from the Fermi level, and states are counted down to −12 eV, or −17 for Sc 3d and Cr 3d. A shell may have gaps between its marks, so its centre is a mean and needn't be a level. Weight in a distant band can pull a mark far out, and the centre too.", "Densities of states are of both spins, and are converged to about 5%, except beside narrow peaks and in dips. Those at the Fermi level are averaged over about 0.1 eV, so beside a steep edge they take in its tail.", "The rest of the states lies in shells that aren't named, such as most elements' outer s, or in no orbital, as between the atoms. Most metals' empty p shells aren't projected on, so their neighbours' counts and shares take in part of that weight.", "The d shell of Sc is wide enough to take in part of the neighbours' states, so its weight in the filled states and at the Fermi level can be too high.", "The remaining notes are on the crystal's structure and ground state.", "r²SCAN puts the magnetic metals Cr, Fe and Co too low in energy beside many of their compounds, so one that has been made can seem unstable, most of all where that element is among its competing phases.", "A non-collinear magnetic order, of which none was calculated, may be lower.", "r²SCAN can give a metal moments that are too large, or that the real one lacks, and can choose the wrong order.", "r²SCAN's large moments on Mn made several metals' volumes over 5% too large in our tests."], "structure": {"cell": {"a": 5.2, "b": 5.221, "c": 9.002, "alpha": 89.89, "beta": 73.26, "gamma": 60.46}, "sites": [["Sc", "1a", 0, 0, 0], ["Sc", "1a", 0.0102, 0.4885, 0.4849], ["Sc", "1a", 0.252, 0.868, 0.6202], ["Cr", "1a", 0.2743, 0.3792, 0.1075], ["Mn", "1a", 0.1213, 0.9122, 0.3088], ["Mn", "1a", 0.1285, 0.4257, 0.8103], ["Mn", "1a", 0.6056, 0.9566, 0.296], ["Mn", "1a", 0.6091, 0.9313, 0.812], ["Mn", "1a", 0.6199, 0.4374, 0.3088], ["Mn", "1a", 0.6243, 0.4386, 0.802], ["Mn", "1a", 0.6456, 0.1754, 0.5564], ["Mn", "1a", 0.6549, 0.6747, 0.0581]], "relaxed_in": "r²SCAN", "starting_structure": "a calculated one from the Alexandria database"}, "values": {"filled_shells": {"Sc 3d": {"electrons_per_atom": 2.0, "centre_eV": -1.55, "lower_mark_eV": -4.0, "upper_mark_eV": -0.3}, "Cr 3d": {"electrons_per_atom": 5.0, "centre_eV": -1.9, "lower_mark_eV": -3.4, "upper_mark_eV": -0.8}, "Mn 3d": {"electrons_per_atom": 5.6, "centre_eV": -3.18, "lower_mark_eV": -4.2, "upper_mark_eV": -1.1}}, "states_at_the_fermi_level_per_eV_per_atom": 0.69, "mean_states_per_eV_per_atom_in_ranges_from_the_fermi_level": {"−1.5 to 0 eV": 0.8, "−0.3 to 0 eV": 0.77, "0 to 0.3 eV": 0.67, "0 to 1.5 eV": 1.23}, "shares_at_the_fermi_level_percent": {"Mn 3d": 48, "Sc 3d": 25, "Cr 3d": 6, "the rest": 21}, "states_at_the_fermi_level_per_eV_per_atom_of_its_element": {"Sc 3d": 0.7, "Cr 3d": 0.47, "Mn 3d": 0.5}}, "ground_state": {"method": "r²SCAN", "program": "our DFT code", "energy_above_hull_meV_per_atom": 58, "magnetic_order": "antiferromagnetic"}, "notes_on_the_results": {"notes": ["Within 1.5 eV of the Fermi level the density of states, per eV and atom and averaged over about 0.1 eV, is highest (1.76) at +0.80 eV. Within 1.5 eV of the Fermi level it is lowest (0.54) at −1.45 eV.", "The remaining notes are on the crystal's structure and ground state.", "The crystal's relaxation began in space group R3m with 12 atoms in the primitive cell, and didn't keep that symmetry."]}, "run_times": {"this_property": ["Our DFT code, r²SCAN single point with density of states (24 atoms, 140 k-points, 832-point k-mesh for the density of states, spin-polarised): 7.6 min on 16 vCPUs (AMD EPYC)."]}}